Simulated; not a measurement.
{"formula": "Sc2GaAl3", "space_group": "Pmm2", "property": "optical response and colour of a metal", "method": {"name": "r²SCAN", "program": "dft", "known_error": "In our tests on 21 metals, its reflectance near 633 nm missed the measured one by 4 percentage points in the median, but by 19 to 28 in copper, TiN and AuAl₂, and in an earlier test by 38 in VN."}, "notes": ["The spectrum is that of independent particles, without local fields or spin–orbit coupling. The free electrons' damping isn't calculated, but taken as 0.1 eV. The transitions between bands are smeared by 0.1 eV, and their lifetimes, which would smooth peaks and dips, are left out.", "A reflectance is a flat surface's at normal incidence, and the colour is that of its mirror reflection in daylight. They and ε are means over polarisations. The film is free-standing and has that mean ε, and the sunlight is AM1.5G. The sphere is far smaller than the wavelength, and a value for a range is a mean over photon energy. The dip is the lowest clear local minimum from 390 to 750 nm, and its place is only rough.", "The lowest plasmon is taken as the first energy at which ε₁ rises through zero with an ε₂ under 2, or under 5 if that zero is sharp. The strongest peak of energy loss can lie far higher. Over 8 eV ε₁ often grazes zero, so the plasmon can be many eV wide, and another zero could have counted. Its energy hasn't been tested against measurement."], "values": {"unscreened_plasma_energy_of_free_electrons_eV": 4.61, "least_unscreened_plasma_energy_over_polarisations_eV": 3.72, "polarisation_of_plasmon_and_onset": "along a", "lowest_plasmon_eV": 15.08, "interband_onset_eV": null, "reflectance_percent": {"450 nm": 52, "550 nm": 49, "633 nm": 54, "650 nm": 55}, "permittivity_at_633_nm": {"ε1": 0.16, "ε2": 20}, "dip_in_reflectance": {"wavelength_nm": 540, "reflectance_percent": 49}, "interband_ε2": {"0.5 eV": 23, "0.75 eV": 26, "1 eV": 29, "1.25 eV": 28, "1.5 eV": 28, "2 eV": 19, "3 eV": 18, "5 eV": 9.3}, "colour_CIELAB": {"L*": 76, "a*": 3, "b*": -2, "C*": 4}, "sunlight_absorbed_by_an_opaque_piece_percent": 43, "daylight_through_a_10_nm_film_percent": 24, "width_of_hyperbolic_range_eV": 0.0, "absorption_of_a_small_sphere_in_water_um2_per_um3": {"400 to 700 nm": 13, "700 to 1350 nm": 4.8}, "mean_interband_ε2_from_800_to_2500_nm": 27}, "structure": {"cell": {"a": 3.195, "b": 4.406, "c": 7.653}, "sites": [["Sc", "1a", 0, 0, 0], ["Sc", "1b", 0, 0.5, 0.4982], ["Ga", "1c", 0.5, 0, 0.3329], ["Al", "1c", 0.5, 0, 0.6636], ["Al", "1d", 0.5, 0.5, 0.1676], ["Al", "1d", 0.5, 0.5, 0.8321]], "relaxed_in": "r²SCAN", "starting_structure": "a calculated one from the Alexandria database"}, "ground_state": {"method": "r²SCAN", "program": "dft", "energy_above_hull_meV_per_atom": 34, "magnetic_order": "none"}, "notes_on_the_results": {"notes": ["The free electrons' plasma energy is 4.61 eV (6.0 along a, 3.7 along b and 3.7 along c). The plasmon is given for light polarised along a, where the crystal conducts best. That polarisation's ε₁ first rises through zero at 2.00 eV, but with an ε₂ of 14 that is too damped to count as a plasmon. The lowest zero that is sharp, or has little loss, is the plasmon at 15.08 eV.", "Up to 8 eV, the mean ε₂ of the transitions between bands has a local peak of 29 at 1.0 eV. For light polarised along a, the ε₂ of the transitions between bands is already over 1 at 0.3 eV, the lowest energy that is looked at, so no onset is given. A clear window, in which it stays under 1 just above the plasmon, is looked for only where the plasmon lies under 5 eV.", "At 633 nm, by axis, ε is −0.88 + 15i along a, 1.2 + 23i along b and 0.16 + 23i along c. Depending on the polarisation, it reflects 50% along a, 55% along b and 56% along c, a contrast of 6 points.", "The absorption of a small sphere of it in water has no strong, clear peak between 0.5 and 5 eV, but rises to 52 μm² per μm³ by 5 eV. The sphere's plasmon needs ε₁ near −3.5 and a small ε₂.", "From 0.65 eV to 2.00 eV, ε₁ is negative for one polarisation and positive for another, and that is the widest of several such stretches. But to count as hyperbolic it has to be larger in size than ε₂ in both, and no such range is 0.05 eV wide. Within that stretch it comes nearest at 1.02 eV, where ε is −11 + 27i along a, 9.3 + 33i along b and 9.7 + 33i along c."]}, "run_times": {"this_property": ["r²SCAN single point with independent-particle optics (6 atoms, 504 k-points, 252-point k-mesh for the optics, 67 bands, k·p interpolation between the k-points): 54 s on 4 vCPUs (AMD EPYC)."]}}